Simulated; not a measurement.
{"formula": "Rb4H3Cl", "space_group": "Cmmm", "property": "relaxed structure and formation energy", "method": {"name": "r²SCAN+rVV10", "program": "dft"}, "notes": ["A learned potential took the relaxation's first steps, and DFT finished it. No distortion of lower symmetry was looked for, except any that an order of spins or orbitals brings, so the crystal may be unstable against one.", "The hull is built from a list of measured and predicted phases of these elements, in the same method. Most of those were relaxed by a learned potential and then loosely by DFT, which in a few left the potential's cell as it was.", "The formation energy leaves out zero-point energy, which matters with so much hydrogen.", "A label such as Rb1 counts that element's sites, in the structure's order.", "The formation energy is relative to bcc Rb, H₂ molecules and Cl₂ molecules.", "Our list of phases has no other structure of this formula, so none was compared.", "The gap in r²SCAN+rVV10 is typically 20 to 30% too narrow, by our tests."], "values": {"formation_energy_eV_per_atom": -0.764, "energy_above_hull_meV_per_atom": 15, "cohesive_energy_eV_per_atom": 2.22, "band_gap_eV": 3.59, "gap_is_direct": true, "least_direct_gap_eV": 3.59, "density_g_per_cm3": 2.72, "volume_Å3_per_atom": 29.08, "magnetic_order": "none", "dimensions_of_bonding": 3, "is_polar": false, "nearest_neighbours_Å": {"Rb–H": 2.96, "Rb–Cl": 3.18}, "neighbours": {"Rb1": "4 H (2 at 2.96 and 2 at 3.08 Å) and 2 Cl at 3.19 Å (Cl–Rb–Cl 86°) [RbH₄Cl₂ octahedron, uneven bonds, angles 86 to 94°]", "Rb2": "5 H (1 at 2.97 and 4 at 3.08 Å) and 1 Cl at 3.18 Å [RbH₅Cl octahedron, uneven bonds]", "H1": "6 Rb (4 at 2.96 and 2 at 2.97 Å)", "H2": "6 Rb at 3.08 Å", "Cl": "6 Rb (2 at 3.18 and 4 at 3.19 Å)"}, "lowest_mixture_of_other_formulas": [{"formula": "RbH", "space_group": "Fm-3m", "share_of_atoms": 0.75, "formation_energy_eV_per_atom": -0.279, "structure_is_from": "the Materials Project"}, {"formula": "RbCl", "space_group": "Pm-3m", "share_of_atoms": 0.25, "formation_energy_eV_per_atom": -2.282, "structure_is_from": "the Materials Project"}], "energy_above_that_mixture_meV_per_atom": 15}, "structure": {"cell": {"a": 8.709, "b": 12.31, "c": 4.34}, "sites": [["Rb", "4g", 0.2683, 0, 0], ["Rb", "4j", 0, 0.2586, 0.5], ["H", "2c", 0.5, 0, 0.5], ["H", "4e", 0.25, 0.25, 0], ["Cl", "2d", 0, 0, 0.5]], "relaxed_in": "r²SCAN+rVV10", "before_relaxation": {"source": "a calculated one from the Alexandria database", "space_group": "Cmmm", "cell": {"a": 8.839, "b": 12.485, "c": 4.403}, "sites": [["Rb", "4g", 0.2675, 0, 0], ["Rb", "4j", 0, 0.258, 0.5], ["H", "2c", 0.5, 0, 0.5], ["H", "4e", 0.25, 0.25, 0], ["Cl", "2d", 0, 0, 0.5]]}}, "notes_on_the_results": {"notes": ["The RbCl in the mixture lies 5 meV per atom below its usual form, which is in space group Fm-3m (COD 9009736).", "The relaxed crystal is itself among the listed phases, one from Alexandria.", "No moments survive from a start with parallel spins.", "The band gap is direct, at Γ. The valence bands are as high at the zone-boundary point k = (0, 1, 0.5), to within 0.01 eV. Here k is in the reciprocal axes of the conventional cell."], "on_the_method": {"known_error": "On compounds with a large volume per atom in our tests, it missed measured formation enthalpies by 0.06 eV per atom and volumes by 1.7% on average. Its competing phases and elements may have used any of our builds. Put on one zero, their energies agreed within 0.13 meV per atom in nine of ten, but about one magnetic run in fifty ended in another state."}}, "run_times": {"relaxation_and_ground_state": ["The learned potential PET-MAD, first guess at the structure, which DFT may not use (8 atoms): 14 s on 4 vCPUs (Intel Xeon).", "r²SCAN+rVV10 single point (8 atoms, 54 k-points, spin-polarised): 7 s on 4 vCPUs (Intel Xeon).", "r²SCAN+rVV10 relaxation (8 atoms, 54 k-points, 5 steps): 12 s on 4 vCPUs (Intel Xeon).", "r²SCAN+rVV10 relaxation (8 atoms, 180 k-points, 2 steps): 6 s on 16 vCPUs (Intel Xeon).", "r²SCAN+rVV10 single point with band energies, 2 runs (8 atoms, 54 k-points): 8 s (bands at 21 k-points) and 10 s (bands at 72 k-points) on 4 vCPUs (Intel Xeon).", "Together these used 5.0 vCPU-minutes."]}}